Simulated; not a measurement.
{"material": "I4/mmm TiAl₃(101) on Fm-3m AcH₂(111)", "family": "joints between two conductors", "design": {"substrate": "AcH2", "film": "TiAl3", "fit": 1}, "method": "One abrupt interface between two stoichiometric slabs in vacuum, at 0 K, with the film strained to the substrate. Indices are on the axes of each space group's standard setting. Each crystal was relaxed beforehand in r²SCAN+rVV10 in VASP. The learned potential PET-MAD ranked its faces and endings, and with D3 chose the arrangement, and but for magnetic metals and some other magnets set the film's thinning and inner displacements and each slab's far face, which DFT holds as they are. r²SCAN+rVV10 in our DFT code (PAW, 480 eV, dipole correction) relaxed up to 6 Å on each side of the interface, and the same atoms of each slab alone, for up to three pairs of endings. The values are those of the pair with the highest work of separation less the cost of its two cuts, which is the potential's less what the bare slabs gain in DFT.", "check_against_measurements": {"summary": "The works were compared with published values for 30 pairs. The 6 pairs of solid elements, whose values rest on estimated surface energies, were 0.27 J/m² off (root mean square), but the 24 of a metal on a carbide, nitride or boride, mostly measured as liquid drops and then raised by 28% (the median by which the solid metals' calculated surface energies exceed their liquids' measured surface tensions), were 1.3 J/m² too high on average, and their differences hardly beat predicting none (1.15 against 1.26 J/m²). The work functions of 41 faces, nearly all of elements, were 0.31 eV off, and 0.11 eV too low on average. Works between other compounds, and the distance, are unchecked. About a fifth of the library was added after this comparison: most of its magnets, ordered alloys and semimetals, every crystal of over 24 atoms, and those with Pr, Nd or a noble gas.", "properties": {"work of separation": {"bar": "missed, with an error in a change of 1.18 J/m², against a bar of 0.45 and 1.44 for predicting no change", "least_change_taken_as_resolved": "1.45 J/m²"}, "contact potential": {"bar": "missed, with an error in a change of 0.41 eV, against a bar of 0.30 and 0.82 for predicting no change", "least_change_taken_as_resolved": "0.45 eV"}}}, "warnings": ["Nothing tests how far the two crystals would react in time, or whether this interface could be grown. Other faces, endings or oxygen contents can give very different values."], "substrate": {"formula": "AcH2", "space_group": "Fm-3m", "lattice_lengths_A": [5.901, 5.901, 5.901], "face": "(111)", "cells_in_the_ending": 1, "outer_planes_before_relaxing": "H, Ac at 0.9 Å, H at 1.7 Å", "on_the_relaxed_bare_face": "each element's outermost atom lies at a depth of 0.0 Å for H and 0.9 Å for Ac", "bare_work_function_eV": 2.31}, "film": {"formula": "TiAl3", "space_group": "I4/mmm", "lattice_lengths_A": [3.816, 3.816, 8.548], "face": "(101)", "cells_in_the_ending": 1, "outer_planes_before_relaxing": "Al, Ti at 0.9 Å, Al at 1.7 Å, Al at 2.6 Å", "on_the_relaxed_bare_face": "each element's outermost atom lies at a depth of 0.0 Å for Al and 0.8 Å for Ti", "note": "The lattice lengths are the unstrained crystal's, and the bare levels the strained film's.", "bare_work_function_eV": 4.46}, "fit": "5 cells of TiAl₃(101) on 6 of AcH₂(111), with [1-3-1] along [1-21], in 90.5 Å² and 152 atoms; the film is strained by +3.6% and −2.2% in the plane and −0.1% along its normal", "values": {"work_of_separation_J_per_m2": 1.95, "shortest_distance_across_A": 1.88, "contact_potential_eV": 2.15}, "standard_errors": {}, "definitions": {"work_of_separation_J_per_m2": "The energy to part the interface into two relaxed slabs, with the film still strained.", "shortest_distance_across_A": "The shortest distance between an atom of the substrate and one of the film.", "contact_potential_eV": "The film's work function less the substrate's, on the bare faces that join."}, "search": ["the learned potential PET-MAD, with D3's dispersion, relaxed 32 placings of 2 pairs of endings, and has a work of separation of 2.08 J/m² for this one", "AcH₂ ends, before relaxing and in one cell of its face, in H, Ac at 0.9 Å, H at 1.7 Å", "TiAl₃ ends, before relaxing and in one cell of its face, in Al, Ti at 0.9 Å, Al at 1.7 Å, Al at 2.6 Å"], "other_endings": ["in the same DFT with TiAl₃ ending in Al, Al at 0.9 Å, Ti at 1.7 Å, Al at 2.6 Å, which ranks 0.43 J/m² behind: contact potential +1.77 eV and work of separation 1.53 J/m², with a bare work function of 4.08 eV for TiAl₃ and Al–H nearest across (its joined cell's furthest atom, of H, moved 1.61 Å; less sure, for a rearranged joined cell)"], "bonding": "shortest distance across 1.88 Å (Al–H, the film's atom first); contacts within 1.17 times their covalent radii and 0.7 Å of both atoms' shortest: Ti–H 4.4 per nm² at 1.96–2.01 Å, Al–Ac 7.7 per nm² at 3.20–3.77 Å, Ti–Ac 1.1 per nm² at 3.44 Å", "structure": {"cell_A": [[0.0, 7.228, 0.0], [-12.518, 0.0, 0.0], [0.0, 0.0, 40.32]], "symbols": "H Ac H H Ac H H Ac H H Ac H H Ac H H Ac H H Ac H H Ac H H Ac H H Ac H H Ac H H Ac H H Ac H H Ac H H Ac H H Ac H H Ac H H Ac H H Ac H H Ac H H Ac H H Ac H H Ac H H Ac H Al Al Ti Al Al Al Ti Al Al Al Ti Al Al Al Ti Al Al Al Ti Al Al Al Ti Al Al Al Ti Al Al Al Ti Al Al Al Ti Al Al Al Ti Al Al Al Ti Al Al Al Ti Al Al Al Ti Al Al Al Ti Al Al Al Ti Al Al Al Ti Al Al Al Ti Al Al Al Ti Al Al Al Ti Al Al Al Ti Al", "substrate_atoms": 72, "positions_from_the_learned_potential_A": [[-8.35, 2.42, 7.21], [-8.35, 0.0, 7.96], [-6.27, 1.21, 8.78], [-8.34, 0.01, 10.45], [-6.26, 1.21, 11.33], [-8.35, 2.41, 12.13], [-6.26, 1.2, 13.83], [-8.35, 2.41, 14.69], [-8.37, 0.02, 15.6], [-8.32, 2.51, 17.25], [-8.41, 0.13, 18.3], [-5.98, 1.53, 19.25], [-10.44, 6.03, 7.21], [-10.44, 3.62, 7.96], [-8.36, 4.82, 8.78], [-10.43, 3.62, 10.45], [-8.34, 4.82, 11.33], [-10.43, 6.02, 12.13], [-8.35, 4.82, 13.83], [-10.41, 5.99, 14.69], [-10.43, 3.59, 15.56], [-10.36, 5.97, 17.23], [-10.55, 3.52, 18.21], [-8.4, 4.95, 19.14], [-4.18, 2.42, 7.21], [-4.18, 0.0, 7.96], [-2.1, 1.21, 8.78], [-4.17, 0.01, 10.45], [-2.08, 1.21, 11.33], [-4.17, 2.41, 12.13], [-2.09, 1.2, 13.83], [-4.19, 2.41, 14.62], [-4.18, 7.23, 15.44], [-4.24, 2.44, 17.14], [-4.04, 0.08, 18.0], [-1.91, 1.21, 18.67], [-6.27, 6.03, 7.21], [-6.27, 3.62, 7.96], [-4.19, 4.82, 8.78], [-6.25, 3.62, 10.45], [-4.17, 4.82, 11.33], [-6.26, 6.02, 12.13], [-4.17, 4.82, 13.83], [-6.28, 6.04, 14.68], [-6.27, 3.64, 15.53], [-6.25, 6.24, 17.23], [-6.25, 3.86, 18.14], [-4.02, 4.76, 18.59], [-0.01, 2.42, 7.21], [-0.01, 0.0, 7.96], [-10.45, 1.21, 8.78], [-12.51, 0.01, 10.45], [-10.43, 1.21, 11.33], [0.0, 2.41, 12.13], [-10.43, 1.2, 13.83], [-12.49, 2.39, 14.64], [-12.5, 7.19, 15.49], [-12.47, 2.24, 17.15], [-0.04, 6.98, 18.06], [-10.67, 1.12, 19.05], [-2.09, 6.03, 7.21], [-2.09, 3.62, 7.96], [-0.02, 4.82, 8.78], [-2.08, 3.62, 10.45], [-12.52, 4.82, 11.33], [-2.09, 6.02, 12.13], [0.0, 4.82, 13.83], [-2.08, 6.03, 14.61], [-2.09, 3.6, 15.31], [-2.11, 5.96, 17.11], [-2.04, 3.52, 17.77], [-0.24, 4.52, 19.12], [-4.07, 6.08, 33.11], [-6.64, 6.46, 32.38], [-6.91, 3.9, 31.54], [-4.74, 5.57, 30.61], [-7.55, 5.82, 29.78], [-5.34, 0.28, 28.91], [-5.67, 4.86, 28.05], [-3.49, 6.55, 27.18], [-6.3, 6.79, 26.32], [-6.62, 4.13, 25.48], [-4.42, 5.81, 24.62], [-7.29, 6.04, 23.74], [-5.12, 0.49, 22.95], [-5.42, 4.96, 22.09], [-5.72, 2.27, 21.09], [-5.96, 6.83, 20.48], [-6.57, 1.75, 33.11], [-9.14, 2.13, 32.38], [-9.42, 6.79, 31.54], [-7.24, 1.24, 30.61], [-10.05, 1.48, 29.78], [-7.85, 3.17, 28.91], [-8.18, 0.52, 28.05], [-5.99, 2.22, 27.18], [-8.8, 2.45, 26.32], [-9.13, 7.03, 25.46], [-6.96, 1.47, 24.62], [-9.78, 1.74, 23.68], [-7.56, 3.38, 22.89], [-7.9, 0.66, 21.97], [-8.22, 5.25, 21.09], [-8.42, 2.66, 20.47], [-11.58, 0.3, 33.11], [-1.63, 0.68, 32.38], [-1.91, 5.34, 31.54], [-12.25, 7.02, 30.61], [-2.54, 0.03, 29.78], [-0.34, 1.72, 28.91], [-0.67, 6.31, 28.05], [-11.0, 0.77, 27.18], [-1.29, 1.01, 26.32], [-1.59, 5.58, 25.46], [-11.95, 0.07, 24.57], [-2.26, 0.3, 23.74], [-0.06, 2.05, 22.81], [-0.45, 6.63, 21.88], [-0.75, 4.04, 21.0], [-1.28, 1.46, 20.38], [-9.07, 4.64, 33.11], [-11.65, 5.02, 32.38], [-11.92, 2.45, 31.54], [-9.74, 4.13, 30.61], [-0.04, 4.37, 29.78], [-10.35, 6.06, 28.91], [-10.68, 3.41, 28.05], [-8.5, 5.11, 27.18], [-11.31, 5.34, 26.32], [-11.62, 2.71, 25.43], [-9.44, 4.38, 24.59], [-12.28, 4.69, 23.65], [-10.03, 6.35, 22.89], [-10.42, 3.63, 21.91], [-10.77, 1.05, 21.01], [-10.9, 5.72, 20.51], [-1.56, 3.19, 33.11], [-4.13, 3.57, 32.38], [-4.41, 1.01, 31.54], [-2.23, 2.68, 30.61], [-5.05, 2.92, 29.78], [-2.84, 4.61, 28.91], [-3.17, 1.97, 28.05], [-0.99, 3.66, 27.18], [-3.79, 3.9, 26.32], [-4.1, 1.23, 25.49], [-1.93, 2.93, 24.6], [-4.79, 3.14, 23.8], [-2.55, 4.86, 22.9], [-3.01, 2.23, 22.06], [-3.27, 6.8, 21.3], [-3.65, 4.29, 20.34]], "relaxed_positions_A": [[-8.35, 2.42, 7.21], [-8.35, 0.0, 7.96], [-6.27, 1.21, 8.78], [-8.34, 0.01, 10.45], [-6.26, 1.21, 11.33], [-8.35, 2.41, 12.13], [-6.26, 1.2, 13.83], [-8.35, 2.42, 14.71], [-8.36, 0.03, 15.65], [-8.35, 2.53, 17.27], [-8.39, 0.14, 18.32], [-5.96, 1.6, 19.24], [-10.44, 6.03, 7.21], [-10.44, 3.62, 7.96], [-8.36, 4.82, 8.78], [-10.43, 3.62, 10.45], [-8.34, 4.82, 11.33], [-10.43, 6.02, 12.13], [-8.35, 4.82, 13.83], [-10.42, 6.0, 14.72], [-10.42, 3.59, 15.63], [-10.33, 6.0, 17.28], [-10.52, 3.54, 18.26], [-8.39, 4.99, 19.18], [-4.18, 2.42, 7.21], [-4.18, 0.0, 7.96], [-2.1, 1.21, 8.78], [-4.17, 0.01, 10.45], [-2.08, 1.21, 11.33], [-4.17, 2.41, 12.13], [-2.09, 1.2, 13.83], [-4.2, 2.42, 14.64], [-4.18, 7.23, 15.5], [-4.27, 2.47, 17.15], [-4.09, 0.1, 18.04], [-1.89, 1.18, 18.74], [-6.27, 6.03, 7.21], [-6.27, 3.62, 7.96], [-4.19, 4.82, 8.78], [-6.25, 3.62, 10.45], [-4.17, 4.82, 11.33], [-6.26, 6.02, 12.13], [-4.17, 4.82, 13.83], [-6.28, 6.06, 14.68], [-6.27, 3.65, 15.56], [-6.28, 6.28, 17.21], [-6.3, 3.88, 18.16], [-4.08, 4.8, 18.46], [-0.01, 2.42, 7.21], [-0.01, 0.0, 7.96], [-10.45, 1.21, 8.78], [-12.51, 0.01, 10.45], [-10.43, 1.21, 11.33], [0.0, 2.41, 12.13], [-10.43, 1.2, 13.83], [-12.5, 2.4, 14.68], [-12.49, 7.22, 15.53], [-12.44, 2.24, 17.2], [-0.01, 7.01, 18.07], [-10.62, 1.14, 19.11], [-2.09, 6.03, 7.21], [-2.09, 3.62, 7.96], [-0.02, 4.82, 8.78], [-2.08, 3.62, 10.45], [-12.52, 4.82, 11.33], [-2.09, 6.02, 12.13], [0.0, 4.82, 13.83], [-2.08, 6.05, 14.65], [-2.09, 3.62, 15.35], [-2.12, 5.97, 17.17], [-2.07, 3.52, 17.85], [-0.2, 4.54, 19.19], [-4.08, 6.06, 33.22], [-6.65, 6.44, 32.49], [-6.93, 3.88, 31.65], [-4.75, 5.55, 30.72], [-7.56, 5.8, 29.88], [-5.36, 0.26, 29.02], [-5.69, 4.84, 28.16], [-3.5, 6.53, 27.29], [-6.31, 6.77, 26.42], [-6.64, 4.1, 25.56], [-4.44, 5.79, 24.71], [-7.31, 6.03, 23.81], [-5.13, 0.48, 23.0], [-5.42, 4.95, 22.2], [-5.69, 2.25, 21.1], [-5.95, 6.75, 20.53], [-6.58, 1.73, 33.22], [-9.16, 2.11, 32.49], [-9.43, 6.77, 31.65], [-7.25, 1.22, 30.72], [-10.07, 1.46, 29.88], [-7.86, 3.15, 29.02], [-8.19, 0.5, 28.16], [-6.01, 2.19, 27.29], [-8.82, 2.43, 26.42], [-9.15, 7.01, 25.55], [-6.97, 1.45, 24.7], [-9.78, 1.72, 23.76], [-7.55, 3.35, 22.94], [-7.89, 0.65, 22.03], [-8.22, 5.24, 21.13], [-8.41, 2.63, 20.52], [-11.59, 0.28, 33.22], [-1.64, 0.66, 32.49], [-1.92, 5.32, 31.65], [-12.26, 7.0, 30.72], [-2.56, 0.01, 29.88], [-0.35, 1.7, 29.02], [-0.68, 6.29, 28.16], [-11.02, 0.75, 27.29], [-1.31, 0.99, 26.42], [-1.6, 5.57, 25.55], [-11.97, 0.06, 24.65], [-2.27, 0.31, 23.82], [-0.06, 2.06, 22.89], [-0.44, 6.65, 21.96], [-0.75, 4.06, 21.06], [-1.12, 1.51, 20.43], [-9.09, 4.62, 33.22], [-11.66, 5.0, 32.49], [-11.93, 2.43, 31.65], [-9.76, 4.11, 30.72], [-0.05, 4.35, 29.88], [-10.37, 6.04, 29.02], [-10.69, 3.39, 28.16], [-8.51, 5.09, 27.29], [-11.32, 5.32, 26.42], [-11.64, 2.69, 25.53], [-9.46, 4.36, 24.66], [-12.28, 4.68, 23.74], [-10.04, 6.35, 22.95], [-10.4, 3.63, 21.99], [-10.77, 1.05, 21.06], [-10.93, 5.71, 20.57], [-1.58, 3.17, 33.22], [-4.15, 3.55, 32.49], [-4.42, 0.99, 31.65], [-2.25, 2.66, 30.72], [-5.06, 2.9, 29.88], [-2.85, 4.59, 29.02], [-3.18, 1.95, 28.16], [-1.0, 3.64, 27.29], [-3.81, 3.88, 26.42], [-4.11, 1.21, 25.58], [-1.95, 2.93, 24.68], [-4.77, 3.11, 23.86], [-2.57, 4.87, 22.95], [-2.96, 2.25, 22.04], [-3.28, 6.8, 21.34], [-3.74, 4.32, 20.37]], "largest_force_eV_per_A": 0.032}, "run_times": ["structure search with the learned potential PET-MAD and D3 (152 atoms): 254 s on 16 vCPUs (AMD EPYC).", "r²SCAN+rVV10 relaxation of a slab in our DFT code, 3 runs (72 to 152 atoms): 103 to 1,287 s each on 16 vCPUs (AMD EPYC).", "r²SCAN+rVV10 single point of a slab in our DFT code, 2 runs (152 atoms): 464 to 651 s each on 60 vCPUs (AMD EPYC).", "r²SCAN+rVV10 single point of a slab in our DFT code (72 atoms): 138 s on 16 vCPUs (AMD EPYC).", "r²SCAN+rVV10 relaxation of a slab in our DFT code, 2 runs (80 atoms): 35 to 62 s each on 16 vCPUs (AMD EPYC).", "r²SCAN+rVV10 single point of a slab in our DFT code, 2 runs (80 atoms): 90 to 225 s each on 16 vCPUs (AMD EPYC).", "a step, with no result as it stopped with an error, 4 runs: 2 to 4 s each on 16 vCPUs (AMD EPYC, Intel Xeon)."]}